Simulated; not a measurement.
{"material": "P4/mmm MnIr(112) on Fm-3m Ir₂P(110)", "family": "joints between two conductors", "design": {"substrate": "Ir2P", "film": "MnIr", "fit": 1}, "method": "One abrupt interface between two stoichiometric slabs in vacuum, at 0 K, with the film strained to the substrate. Indices are on the axes of each space group's standard setting. Each crystal was relaxed beforehand in r²SCAN+rVV10 in VASP. The learned potential PET-MAD ranked its faces and endings, and with D3 chose the arrangement, and but for magnetic metals and some other magnets set the film's thinning and inner displacements and each slab's far face, which DFT holds as they are. r²SCAN+rVV10 in our DFT code (PAW, 480 eV, dipole correction) relaxed up to 6 Å on each side of the interface, and the same atoms of each slab alone, for up to three pairs of endings. The values are those of the pair with the highest work of separation less the cost of its two cuts, which is the potential's less what the bare slabs gain in DFT.", "check_against_measurements": {"summary": "The works were compared with published values for 30 pairs. The 6 pairs of solid elements, whose values rest on estimated surface energies, were 0.27 J/m² off (root mean square), but the 24 of a metal on a carbide, nitride or boride, mostly measured as liquid drops and then raised by 28% (the median by which the solid metals' calculated surface energies exceed their liquids' measured surface tensions), were 1.3 J/m² too high on average, and their differences hardly beat predicting none (1.15 against 1.26 J/m²). The work functions of 41 faces, nearly all of elements, were 0.31 eV off, and 0.11 eV too low on average. Works between other compounds, and the distance, are unchecked. About a fifth of the library was added after this comparison: most of its magnets, ordered alloys and semimetals, every crystal of over 24 atoms, and those with Pr, Nd or a noble gas.", "properties": {"work of separation": {"bar": "missed, with an error in a change of 1.18 J/m², against a bar of 0.45 and 1.44 for predicting no change", "least_change_taken_as_resolved": "1.45 J/m²"}, "contact potential": {"bar": "missed, with an error in a change of 0.41 eV, against a bar of 0.30 and 0.82 for predicting no change", "least_change_taken_as_resolved": "0.45 eV"}}}, "warnings": ["r²SCAN often makes a magnetic metal's moments too large, as it may MnIr's.", "Nothing tests how far the two crystals would react in time, or whether this interface could be grown. Other faces, endings or oxygen contents can give very different values."], "substrate": {"formula": "Ir2P", "space_group": "Fm-3m", "lattice_lengths_A": [5.531, 5.531, 5.531], "face": "(110)", "cells_in_the_ending": 1, "outer_planes_before_relaxing": "Ir₂P, Ir₂P at 2.0 Å", "on_the_relaxed_bare_face": "each element's outermost atom lies at a depth of 0.0 Å for P and 0.0 Å for Ir", "bare_work_function_eV": 5.13}, "film": {"formula": "MnIr", "space_group": "P4/mmm", "lattice_lengths_A": [2.728, 2.728, 3.598], "face": "(112)", "cells_in_the_ending": 1, "outer_planes_before_relaxing": "MnIr, MnIr at 1.3 Å, MnIr at 2.6 Å", "on_the_relaxed_bare_face": "each element's outermost atom lies at a depth of 0.0 Å for Mn and 0.2 Å for Ir", "note": "The lattice lengths are the unstrained crystal's, and the bare levels the strained film's.", "bare_work_function_eV": 4.3}, "fit": "1 cell of MnIr(112) on 1 of Ir₂P(110), with [1-10] along [1-10], in 21.6 Å² and 36 atoms; the film is strained by +4.8% and +1.4% in the plane and −3.4% along its normal", "values": {"work_of_separation_J_per_m2": 4.34, "shortest_distance_across_A": 2.18, "contact_potential_eV": -0.84}, "standard_errors": {}, "definitions": {"work_of_separation_J_per_m2": "The energy to part the interface into two relaxed slabs, with the film still strained.", "shortest_distance_across_A": "The shortest distance between an atom of the substrate and one of the film.", "contact_potential_eV": "The film's work function less the substrate's, on the bare faces that join."}, "search": ["the learned potential PET-MAD, with D3's dispersion, relaxed 32 placings, and has a work of separation of 5.35 J/m² for this one", "Ir₂P ends, before relaxing and in one cell of its face, in Ir₂P, Ir₂P at 2.0 Å", "MnIr ends, before relaxing and in one cell of its face, in MnIr, MnIr at 1.3 Å, MnIr at 2.6 Å", "MnIr's (112) is (101) on the fcc-like axes that are often used for it", "the potential has no spin, and was given V in place of Mn", "in the search, magnetic MnIr kept its bulk's structure throughout"], "other_endings": [], "bonding": "shortest distance across 2.18 Å (Mn–P, the film's atom first); contacts within 1.17 times their covalent radii and 0.7 Å of both atoms' shortest: Mn–P 4.6 per nm² at 2.18 Å, Mn–Ir 4.6 per nm² at 2.74 Å, Ir–Ir 23.1 per nm² at 2.80–2.83 Å", "magnetism": ["bulk MnIr is antiferromagnetic, with 3.4 µB on Mn, which came lowest from 6 collinear starts in VASP's r²SCAN before it was relaxed, by 252 meV for each magnetic atom; longer and non-collinear orders weren't tried, and the real crystal's may differ", "in our DFT code's spheres, which differ from VASP's, its magnetic atoms nearest the interface have 3.1 µB on Mn, against 4.0 µB on Mn at the bare face; inside the slab they have 3.4 µB on Mn", "MnIr's cells are counted as magnetic ones, and its slab's moments needn't cancel", "with spins started as in the bulk, the joined cell has 3.9 µB, and its parts 3.8"], "moments_of_the_structures_atoms_bohr_magnetons": [0.01, 0.01, -0.0, 0.01, 0.0, -0.0, -0.0, 0.0, -0.0, 0.01, -0.01, 0.0, 0.0, 0.01, -0.0, 0.06, 0.07, -0.02, 3.99, 0.04, -3.63, 0.06, 3.43, -0.02, -3.46, -0.02, 3.43, -0.04, -3.54, 0.0, 3.52, 0.07, -3.57, 0.1, 3.13, 0.06], "structure": {"cell_A": [[3.911, 0.0, 0.0], [0.0, 5.531, 0.0], [0.0, 0.0, 35.84]], "symbols": "Ir Ir P Ir Ir P Ir Ir P Ir Ir P Ir Ir P Ir Ir P Mn Ir Mn Ir Mn Ir Mn Ir Mn Ir Mn Ir Mn Ir Mn Ir Mn Ir", "substrate_atoms": 18, "positions_from_the_learned_potential_A": [[0.0, 4.17, 7.08], [0.0, 1.36, 7.08], [1.96, 2.77, 7.07], [1.96, 1.38, 9.0], [1.96, 4.15, 9.01], [0.0, 0.0, 8.97], [0.0, 4.15, 10.94], [0.0, 1.38, 10.94], [1.96, 2.77, 10.95], [1.96, 1.38, 12.91], [1.96, 4.14, 12.91], [0.0, 0.0, 12.84], [0.0, 4.11, 14.81], [0.0, 1.42, 14.82], [1.96, 2.77, 14.96], [1.95, 1.37, 17.09], [1.95, 4.11, 17.02], [3.9, 5.53, 16.48], [3.91, 0.69, 28.77], [3.91, 3.46, 28.77], [1.95, 4.74, 27.5], [1.95, 1.98, 27.5], [3.91, 3.27, 26.23], [3.91, 0.5, 26.23], [1.95, 1.79, 24.96], [1.95, 4.55, 24.96], [3.91, 0.31, 23.69], [3.91, 3.07, 23.69], [1.95, 4.36, 22.42], [1.95, 1.59, 22.42], [3.91, 2.88, 21.15], [3.91, 0.11, 21.15], [1.95, 1.4, 19.88], [1.95, 4.17, 19.88], [3.91, 5.45, 18.61], [3.91, 2.69, 18.61]], "relaxed_positions_A": [[0.0, 4.17, 7.08], [0.0, 1.36, 7.08], [1.96, 2.77, 7.07], [1.96, 1.38, 9.0], [1.96, 4.15, 9.01], [0.0, 0.0, 8.97], [0.0, 4.15, 10.94], [0.0, 1.38, 10.94], [1.96, 2.77, 10.95], [1.96, 1.38, 12.92], [1.96, 4.14, 12.91], [0.0, -0.0, 12.88], [0.0, 4.11, 14.84], [0.0, 1.41, 14.86], [1.96, 2.75, 14.95], [1.96, 1.35, 17.06], [1.96, 4.06, 16.99], [3.91, 5.5, 16.55], [3.91, 0.76, 28.85], [3.91, 3.53, 28.85], [1.96, 4.81, 27.58], [1.96, 2.05, 27.58], [3.91, 3.34, 26.31], [3.91, 0.57, 26.31], [1.96, 1.86, 25.04], [1.96, 4.62, 25.04], [3.91, 0.38, 23.77], [3.91, 3.14, 23.77], [1.96, 4.4, 22.43], [1.96, 1.65, 22.44], [3.91, 2.93, 21.11], [3.91, 0.17, 21.2], [1.96, 1.47, 19.8], [1.96, 4.21, 19.81], [3.91, 5.55, 18.73], [3.91, 2.77, 18.53]], "largest_force_eV_per_A": 0.076}, "run_times": ["structure search with the learned potential PET-MAD and D3 (36 atoms): 122 s on 16 vCPUs (Intel Xeon).", "r²SCAN+rVV10 relaxation of a slab in our DFT code, 3 runs (18 to 36 atoms): 34 to 526 s each on 16 vCPUs (Intel Xeon).", "r²SCAN+rVV10 single point of a slab in our DFT code, 3 runs (18 to 36 atoms): 26 to 142 s each on 16 vCPUs (Intel Xeon)."]}